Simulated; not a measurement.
{"formula": "BaMnAgP", "space_group": "P4/nmm", "property": "plasma frequency and Fermi velocity", "method": {"name": "r²SCAN", "program": "The DFT code and BoltzTraP2 26.3.1", "known_error": "In our tests on 28 metals, its plasma frequencies missed the measured ones by 13% in the median and were mostly too high, most of all in the magnets Fe and FeSn, at 1.7 and 2.6 times the measured."}, "notes": ["BoltzTraP2 interpolated the bands from 270 irreducible k-points. The sums over the Fermi surface are at 300 K, without spin–orbit coupling. The plasma frequency is Drude's, unscreened. All electrons are taken to have one mean free path λ, which isn't calculated. Correlations that make electrons heavier are left out.", "These are the figures of the magnetic order that is given, and can change much with that order.", "The remaining notes are on the crystal's structure and ground state.", "r²SCAN can give a metal moments that are too large, or that the real one lacks, and can choose the wrong order."], "values": {"plasma_frequency_eV": 1.38, "rms_fermi_velocity_1e5_m_per_s": 2.48, "resistivity_times_mean_free_path_1e-16_ohm_m2": 76.3, "lowest_plasma_frequency_eV": 1.09, "highest_plasma_frequency_eV": 1.5, "resistivity_times_mean_free_path_along_best_axis_1e-16_ohm_m2": 69.4, "resistivity_times_mean_free_path_along_worst_axis_1e-16_ohm_m2": 95.3}, "structure": {"origin_choice": 2, "cell": {"a": 4.009, "c": 11.89}, "sites": [["Ba", "2c", 0.25, 0.25, 0.2607], ["Mn", "2a", 0.75, 0.25, 0], ["Ag", "2b", 0.75, 0.25, 0.5], ["P", "2c", 0.25, 0.25, 0.8828]], "relaxed_in": "r²SCAN", "starting_structure": "a calculated one from the Alexandria database"}, "ground_state": {"method": "r²SCAN", "program": "dft", "energy_above_hull_meV_per_atom": 70, "magnetic_order": "antiferromagnetic"}, "notes_on_the_results": {"notes": ["The plasma frequency is 1.50 eV in the ab plane and 1.09 along c, with a root mean square of 1.38. On their own k-mesh, these sums have 0.28 states per eV and atom at the Fermi level.", "The resistivity times λ is 69.4 × 10⁻¹⁶ Ω m² in the ab plane and 95.3 along c, with a harmonic mean of 76.3."]}, "run_times": {"this_property": ["r²SCAN single point with band energies, 5 runs (8 atoms, 484 k-points, spin-polarised): from 19 s (bands at 50 k-points) to 84 s (bands at 320 k-points) on 16 vCPUs, summing to 3.1 min.", "BoltzTraP2, band interpolation and Boltzmann transport, 3 runs (8 atoms, 10 bands): from 6 s (50 irreducible k-points) to 8 s (270 irreducible k-points) on 4 vCPUs (AMD EPYC), summing to 20 s.", "Together these used 51 vCPU-minutes."]}}